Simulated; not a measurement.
{"formula": "Ba3Fe2RhO9", "space_group": "P6_3mc", "property": "band gap", "method": {"name": "HSE06, without phonons or spin–orbit coupling", "program": "dft", "known_error": "In our tests on 44 magnetic insulators of 3d metals, HSE06 missed the measured gap, mostly an edge of absorption, by 0.7 eV on average, and was usually too wide."}, "notes": ["The least direct gap is taken within one spin.", "An atomic sphere holds only a third to three quarters of a 4d or 5d ion's spin.", "The remaining notes are on the crystal's structure and ground state.", "r²SCAN+U can choose the wrong magnetic order, or give one to a crystal that really has none."], "caution": "Some of these results are doubtful; see the notes after them.", "structure": {"cell": {"a": 5.74, "c": 14.092}, "sites": [["Ba", "2a", 0, 0, 0], ["Ba", "2b", "1/3", "2/3", 0.1585], ["Ba", "2b", "1/3", "2/3", 0.8415], ["Fe", "2a", 0, 0, 0.2418], ["Fe", "2b", "1/3", "2/3", 0.6036], ["Rh", "2b", "1/3", "2/3", 0.4082], ["O", "6c", 0.1704, 0.8296, 0.3329], ["O", "6c", 0.166, 0.834, 0.6694], ["O", "6c", 0.4842, 0.5158, 0.4958]], "relaxed_in": "r²SCAN+U (U = 2.5 eV on Fe)", "starting_structure": "a guess, made by putting other elements into another crystal's structure, and relaxing or resizing it with learned potentials"}, "values": {"band_gap_eV": 1.01, "gap_type": "indirect", "valence_top_at": "Γ", "conduction_bottom_at": "L", "least_direct_gap_eV": 1.06, "least_direct_gap_at": "Γ", "sizes_of_the_largest_moments_within_atomic_spheres_μB": {"Fe": 3.9, "Rh": 1.26, "O": 0.3}}, "ground_state": {"method": "r²SCAN+U", "program": "dft", "energy_above_hull_meV_per_atom": 0, "band_gap_eV": 0.36, "magnetic_order": "ferrimagnetic", "kind_of_order_is_decided_in_this_method": false}, "notes_on_the_results": {"notes": ["Both edges belong to the minority spin.", "HSE06 can hold up moments and open a false gap in a compound of a 4d or 5d metal that is really a metal, as many ruthenates and molybdates are.", "The remaining notes are on the crystal's structure and ground state.", "The magnetic order is undecided, since the lowest states are too close to rank with confidence.", "Against the structure on which the magnetic orders were first compared, the lowest one's relaxation shifts atoms by up to 0.10 Å.", "The ground state leaves out spin–orbit coupling, which is strong on Rh, and can change or remove the moments, and with them the order and any gap."]}, "run_times": {"this_property": ["HSE06 single point with band energies (30 atoms, 32 k-points, bands at 2 k-points, spin-polarised): 2.5 min on 16 vCPUs (AMD EPYC)."]}}